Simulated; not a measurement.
{"formula": "Sc10Sn3Sb3", "space_group": "P-62m", "property": "orbital make-up of the electronic states", "method": {"name": "r²SCAN, with Löwdin's projections of the states", "program": "our DFT code", "known_error": "In our tests on 61 crystals, our DFT code and VASP agreed within 0.05 eV on a centre and 1 point on a share nine times in ten, but another choice of orbitals often changes a share by 10 to 60% of itself, and typically moves a centre by 0.1 eV, or by 0.3 for an early metal's d and 0.7 for a metal's p."}, "notes": ["Our DFT code projects the states on free atoms' orbitals, made orthogonal by Löwdin's method, and our own script averages over energy, so counts and shares are approximate.", "A shell's centre is the mean energy of the middle 80% of its filled states, over all its element's atoms, and its marks are the means around their 10% and 90% points. Its count includes its share of the bonds, so a formally empty shell has one too.", "Energies are from the Fermi level, and states are counted down to −17 eV. A shell may have gaps between its marks, so its centre is a mean and needn't be a level. Weight in a distant band can pull a mark far out, and the centre too.", "Densities of states are of both spins, and are converged to about 5%, except beside narrow peaks and in dips. Those at the Fermi level are averaged over about 0.1 eV, so beside a steep edge they take in its tail.", "The rest of the states lies in shells that aren't named, such as most elements' outer s, or in no orbital, as between the atoms. Most metals' empty p shells aren't projected on, so their neighbours' counts and shares take in part of that weight.", "The d shell of Sc is wide enough to take in part of the neighbours' states, so its weight in the filled states and at the Fermi level can be too high.", "These states are calculated without spin–orbit coupling, which would split Sb 5p and Sn 5p."], "caution": "The crystal's structure or ground state is in some doubt; see the notes after the results.", "structure": {"cell": {"a": 8.441, "c": 5.992}, "sites": [["Sc", "3f", 0.2404, 0, 0], ["Sc", "3g", 0.759, 0, 0.5], ["Sc", "4h", "1/3", "2/3", 0.25], ["Sn", "3f", 0.6097, 0, 0], ["Sb", "3g", 0.3898, 0, 0.5]], "relaxed_in": "r²SCAN", "starting_structure": "a calculated one from the Alexandria database"}, "values": {"filled_shells": {"Sc 3d": {"electrons_per_atom": 1.9, "centre_eV": -1.6, "lower_mark_eV": -5.1, "upper_mark_eV": -0.2}, "Sn 5s": {"electrons_per_atom": 1.4, "centre_eV": -7.84, "lower_mark_eV": -8.6, "upper_mark_eV": -5.4}, "Sn 5p": {"electrons_per_atom": 3.4, "centre_eV": -2.48, "lower_mark_eV": -4.5, "upper_mark_eV": -1.2}, "Sb 5s": {"electrons_per_atom": 1.5, "centre_eV": -10.23, "lower_mark_eV": -10.8, "upper_mark_eV": -7.6}, "Sb 5p": {"electrons_per_atom": 3.9, "centre_eV": -3.47, "lower_mark_eV": -4.9, "upper_mark_eV": -1.7}}, "states_at_the_fermi_level_per_eV_per_atom": 0.73, "mean_states_per_eV_per_atom_in_ranges_from_the_fermi_level": {"−1.5 to 0 eV": 0.62, "−0.3 to 0 eV": 0.68, "0 to 0.3 eV": 0.71, "0 to 1.5 eV": 0.94}, "shares_at_the_fermi_level_percent": {"Sc 3d": 89, "Sn 5p": 2, "Sb 5p": 1, "the rest": 7}, "states_at_the_fermi_level_per_eV_per_atom_of_its_element": {"Sc 3d": 1.04, "Sn 5s": 0.004, "Sn 5p": 0.072, "Sb 5s": 0.005, "Sb 5p": 0.05}}, "ground_state": {"method": "r²SCAN", "program": "our DFT code", "energy_above_hull_meV_per_atom": 2, "magnetic_order": "antiferromagnetic"}, "notes_on_the_results": {"notes": ["Within 1.5 eV of the Fermi level the density of states, per eV and atom and averaged over about 0.1 eV, is highest (1.36) at +1.05 eV. Within 1.5 eV of the Fermi level it is lowest (0.17) at −0.90 eV.", "The remaining notes are on the crystal's structure and ground state.", "DFT often gives a metal weak moments that the real one lacks, so this one's may not be real."]}, "run_times": {"this_property": ["Our DFT code, r²SCAN single point with density of states (16 atoms, 150 k-points, 891-point k-mesh for the density of states, spin-polarised): 2.2 min on 16 vCPUs (AMD EPYC)."]}}